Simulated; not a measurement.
{"formula": "V3Ga2N", "space_group": "P4_132", "property": "phonon spectrum", "method": {"name": "harmonic phonons by finite displacements in r²SCAN", "program": "The DFT code for the forces and phonopy 4.13 for the interpolation, with our own scripts for the force constants and sums", "known_error": "In our tests on crystals that r²SCAN makes metals without moments, the entropy at 298 K was typically 2% from the measured one and at worst 13% too low (13 crystals), the highest optical frequency at Γ, without any longitudinal shift, typically 4% and at worst 14% (14), and the zone's boundary wasn't tested."}, "notes": ["The force constants are from frozen waves at 4 distinct wavevectors, on a superlattice that is at least 13 Å across.", "The electrons are smeared by 0.15 eV, which weakens any anomaly that comes from the Fermi surface.", "The sums over the modes are given whether or not the crystal survives to each temperature, and leave out anharmonicity, thermal expansion and the electrons' part.", "The k-points can move a metal's low modes far: in our tests a denser mesh raised one by half in one metal, and made a large imaginary one real in another.", "An instability that the Fermi surface causes between the calculated wavevectors could be missed, as could a weak one to a uniform strain.", "The Debye temperature is that of a Debye spectrum with the same mean frequency, and can lie far from the usual one, which rests on the sound waves.", "The dispersion's lines are in the reciprocal axes of the conventional cell, and run from Γ up to the wave that doubles the primitive cell. A point with * is interpolated, which is least sure for the lowest branches, and can make a real mode imaginary."], "structure": {"cell": {"a": 6.557}, "sites": [["V", "12d", 0.125, 0.2071, 0.4571], ["Ga", "8c", 0.0691, 0.0691, 0.0691], ["N", "4a", 0.375, 0.375, 0.375]], "relaxed_in": "r²SCAN", "starting_structure": "a calculated one from the Materials Project"}, "values": {"has_imaginary_modes": false, "highest_frequency_cm-1": 612, "optical_frequencies_at_gamma_cm-1": [118, 118, 129, 129, 129, 159, 159, 159, 168, 170, 170, 170, 170, 190, 190, 190, 191, 191, 191, 198, 208, 208, 220, 220, 220, 220, 220, 223, 223, 223, 245, 245, 245, 249, 249, 249, 253, 253, 253, 253, 253, 255, 283, 283, 283, 283, 283, 283, 292, 292, 292, 297, 297, 297, 310, 310, 310, 519, 519, 519, 542, 542, 544, 544, 544, 586, 609, 609, 609], "frequencies_at_zone_boundary_cm-1": {"X": [92, 92, 95, 95, 133, 133, 134, 134, 151, 151, 154, 154, 167, 167, 173, 173, 176, 176, 188, 188, 195, 195, 205, 205, 215, 215, 215, 215, 223, 223, 234, 234, 237, 237, 237, 237, 251, 251, 256, 256, 258, 258, 262, 262, 271, 271, 274, 274, 280, 280, 285, 285, 290, 290, 294, 294, 299, 299, 317, 317, 523, 523, 530, 530, 542, 542, 545, 545, 596, 596, 611, 611], "M": [110, 110, 115, 115, 120, 120, 131, 131, 149, 149, 154, 154, 164, 164, 168, 168, 173, 173, 194, 194, 194, 194, 204, 204, 207, 207, 224, 224, 228, 228, 236, 236, 242, 242, 244, 244, 250, 250, 250, 250, 256, 256, 259, 259, 267, 267, 281, 281, 281, 281, 283, 283, 285, 285, 291, 291, 299, 299, 312, 312, 525, 525, 531, 531, 534, 534, 545, 545, 599, 599, 610, 610], "R": [114, 114, 114, 114, 143, 143, 143, 143, 149, 149, 149, 149, 156, 156, 156, 156, 181, 181, 181, 181, 197, 197, 197, 197, 206, 206, 206, 206, 228, 228, 228, 228, 251, 251, 251, 251, 255, 255, 255, 255, 263, 263, 263, 263, 265, 265, 265, 265, 289, 289, 289, 289, 291, 291, 291, 291, 301, 301, 301, 301, 532, 532, 532, 532, 532, 532, 532, 532, 603, 603, 603, 603]}, "dispersion_cm-1": {"(ζ, 0, 0)": {"ζ = 0": [0, 0, 0, 118, 118, 129, 129, 129, 159, 159, 159, 168, 170, 170, 170, 170, 190, 190, 190, 191, 191, 191, 198, 208, 208, 220, 220, 220, 220, 220, 223, 223, 223, 245, 245, 245, 249, 249, 249, 253, 253, 253, 253, 253, 255, 283, 283, 283, 283, 283, 283, 292, 292, 292, 297, 297, 297, 310, 310, 310, 519, 519, 519, 541, 541, 544, 544, 544, 586, 609, 609, 609], "ζ = 1/4*": [52, 53, 86, 114, 115, 128, 131, 134, 150, 154, 161, 164, 166, 168, 169, 174, 182, 184, 186, 191, 191, 199, 206, 206, 210, 211, 215, 216, 219, 228, 228, 230, 239, 240, 242, 247, 247, 248, 251, 252, 253, 256, 257, 260, 265, 270, 278, 281, 282, 284, 287, 287, 290, 294, 294, 296, 296, 300, 312, 319, 521, 521, 522, 539, 541, 543, 544, 545, 590, 604, 610, 611], "ζ = 1/2": [92, 92, 95, 95, 133, 133, 134, 134, 151, 151, 154, 154, 167, 167, 173, 173, 176, 176, 188, 188, 195, 195, 205, 205, 215, 215, 215, 215, 223, 223, 234, 234, 237, 237, 237, 237, 251, 251, 256, 256, 258, 258, 262, 262, 271, 271, 274, 274, 280, 280, 285, 285, 290, 290, 294, 294, 299, 299, 317, 317, 523, 523, 530, 530, 542, 542, 545, 545, 596, 596, 611, 611]}, "(ζ, ζ, 0)": {"ζ = 0": [0, 0, 0, 118, 118, 129, 129, 129, 159, 159, 159, 168, 170, 170, 170, 170, 190, 190, 190, 191, 191, 191, 198, 208, 208, 220, 220, 220, 220, 220, 223, 223, 223, 245, 245, 245, 249, 249, 249, 253, 253, 253, 253, 253, 255, 283, 283, 283, 283, 283, 283, 292, 292, 292, 297, 297, 297, 310, 310, 310, 519, 519, 519, 541, 541, 544, 544, 544, 586, 609, 609, 609], "ζ = 1/4*": [66, 72, 112, 115, 117, 128, 133, 134, 145, 152, 160, 161, 166, 167, 168, 174, 176, 181, 182, 191, 196, 197, 203, 208, 209, 211, 212, 217, 218, 230, 232, 237, 238, 242, 244, 245, 248, 249, 251, 251, 256, 257, 257, 263, 267, 270, 273, 280, 282, 282, 286, 286, 290, 291, 291, 294, 297, 300, 310, 320, 521, 524, 524, 538, 539, 542, 544, 545, 593, 602, 610, 612], "ζ = 1/2": [110, 110, 115, 115, 120, 120, 131, 131, 149, 149, 154, 154, 164, 164, 168, 168, 173, 173, 194, 194, 194, 194, 204, 204, 207, 207, 224, 224, 228, 228, 236, 236, 242, 242, 244, 244, 250, 250, 250, 250, 256, 256, 259, 259, 267, 267, 281, 281, 281, 281, 283, 283, 285, 285, 291, 291, 299, 299, 312, 312, 525, 525, 531, 531, 534, 534, 545, 545, 599, 599, 610, 610]}, "(ζ, ζ, ζ)": {"ζ = 0": [0, 0, 0, 118, 118, 129, 129, 129, 159, 159, 159, 168, 170, 170, 170, 170, 190, 190, 190, 191, 191, 191, 198, 208, 208, 220, 220, 220, 220, 220, 223, 223, 223, 245, 245, 245, 249, 249, 249, 253, 253, 253, 253, 253, 255, 283, 283, 283, 283, 283, 283, 292, 292, 292, 297, 297, 297, 310, 310, 310, 519, 519, 519, 541, 541, 544, 544, 544, 586, 609, 609, 609], "ζ = 1/4*": [79, 83, 113, 118, 127, 128, 134, 138, 149, 150, 155, 159, 164, 164, 168, 171, 173, 186, 189, 190, 192, 195, 202, 206, 208, 211, 214, 216, 218, 225, 234, 235, 240, 244, 247, 247, 249, 250, 253, 256, 257, 259, 259, 260, 264, 271, 275, 276, 282, 284, 285, 285, 288, 290, 293, 295, 296, 300, 308, 319, 522, 524, 526, 535, 540, 540, 542, 543, 595, 602, 609, 611], "ζ = 1/2": [114, 114, 114, 114, 143, 143, 143, 143, 149, 149, 149, 149, 156, 156, 156, 156, 181, 181, 181, 181, 197, 197, 197, 197, 206, 206, 206, 206, 228, 228, 228, 228, 251, 251, 251, 251, 255, 255, 255, 255, 263, 263, 263, 263, 265, 265, 265, 265, 289, 289, 289, 289, 291, 291, 291, 291, 301, 301, 301, 301, 532, 532, 532, 532, 532, 532, 532, 532, 603, 603, 603, 603]}}, "density_of_states": {"bin_width_cm-1": 40, "percent_of_modes": [0, 1, 5, 10, 14, 15, 22, 16, 0, 0, 0, 0, 0, 11, 2, 4]}, "mean_frequency_cm-1": 275, "mean_frequency_by_element_cm-1": {"V": 243, "Ga": 200, "N": 522}, "debye_temperature_of_the_mean_frequency_K": 528, "widest_gap_cm-1": 198, "branch_groups": [{"branches": 60, "range_cm-1": [0, 321], "kinetic_energy_percent": {"V": 58, "Ga": 40}}, {"branches": 8, "range_cm-1": [519, 545], "kinetic_energy_percent": {"N": 88, "V": 12}}, {"branches": 4, "range_cm-1": [586, 612], "kinetic_energy_percent": {"N": 93}}], "zero_point_energy_meV_per_atom": 51.2, "vibrational_free_energy_meV_per_atom": {"50 K": 51, "100 K": 50, "200 K": 39, "298 K": 20, "600 K": -79, "1000 K": -267}, "vibrational_entropy_J_per_K_mol_atoms": {"50 K": 0.8, "100 K": 5.0, "200 K": 14.9, "298 K": 22.8, "600 K": 38.7, "1000 K": 51.1}, "isochoric_heat_capacity_J_per_K_mol_atoms": {"50 K": 2.6, "100 K": 10.0, "200 K": 18.1, "298 K": 21.2, "600 K": 23.9, "1000 K": 24.5}, "isochoric_specific_heat_at_298_K_J_per_g_K": 0.415, "mean_on_site_force_constant_N_per_m": {"V": 195, "Ga": 182, "N": 235}, "rms_displacement_along_one_axis_at_298_K_Å": {"V": 0.061, "Ga": 0.065, "N": 0.066}, "rms_displacement_along_one_axis_at_0_K_Å": {"V": 0.039, "Ga": 0.037, "N": 0.051}}, "ground_state": {"method": "r²SCAN", "program": "dft", "energy_above_hull_meV_per_atom": 5, "magnetic_order": "none"}, "notes_on_the_results": {"notes": ["The zone's boundary is listed only where a wave doubles the cell. The softest mode there has 67% of its kinetic energy on Ga and 31% on V, and moves the atoms mostly across the wavevector. Ga moves furthest."]}, "run_times": {"this_property": ["r²SCAN single point, 31 runs: from 18 s (24 atoms, 432 k-points) to 5.9 min (48 atoms, 216 k-points) on 16 vCPUs (AMD EPYC), summing to 1.9 h.", "phonopy, phonon spectrum and thermal properties from given force constants (24 atoms): 3 s on 4 vCPUs (AMD EPYC).", "phonopy, phonon density of states from given force constants (24 atoms): 2 s on 4 vCPUs (AMD EPYC).", "phonopy, phonon dispersion from given force constants (24 atoms): 3 s on 4 vCPUs (AMD EPYC).", "Together these used 31 vCPU-hours."]}}